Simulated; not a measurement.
{"formula": "Cs2MnO4", "space_group": "Cc", "property": "effective masses", "method": {"name": "r²SCAN+U without spin–orbit coupling or phonons, as the bare bands' conductivity masses, averaged over each edge's carriers at 300 K", "program": "The DFT code and BoltzTraP2 26.3.1"}, "notes": ["A carrier's mass is the harmonic mean over directions.", "The distance to the next band is the least at one k-point, among the states within 0.1 eV of the edge.", "A density-of-states mass is that of one band with both spins which would hold as many carriers.", "The moments are held in their order, which a real crystal may have lost at 300 K. Another order, even of nearly the same energy, can halve or double a heavy mass.", "Values are capped at 50 mₑ. A heavier mass is only rough, and the interpolation's noise can make it far too light.", "These masses can depend strongly on the U, and with the same U two codes differed by a quarter in one of our tests. Real carriers in such a crystal may hop as small polarons, which are left out.", "Coordinates of k are in the reciprocal axes of the conventional cell.", "The remaining notes are on the crystal's structure and ground state.", "In our tests on oxides, the gap in r²SCAN with a U missed measured ones by 0.5 eV on average, and was about as often too wide as too narrow.", "r²SCAN+U can choose the wrong magnetic order, or give one to a crystal that really has none.", "With a U, an order of the d orbitals can distort a crystal far more than it really does."], "caution": "Some of these results are doubtful; see the notes after them.", "values": {"electron_mass_mₑ": 12, "electron_masses_by_direction_mₑ": {"at 9° from the normal to the bc plane": 4.9, "at 9° from c": 36, "along b": "over 50"}, "electron_density_of_states_mass_mₑ": 8.8, "effective_density_of_conduction_states_at_300_K_per_cm3": 6.5e+20, "conduction_bottom_at": "zone-boundary point k = (0.5, 0.5, 0)", "distance_to_the_next_conduction_band_of_its_spin_eV": 0.0, "distance_to_the_conduction_bottom_of_the_other_spin_eV": 0.88, "hole_mass_mₑ": 14, "hole_masses_by_direction_mₑ": {"at 15° from [10−1]": 7.9, "along b": 22, "at 22° from the normal to the bc plane": 27}, "hole_density_of_states_mass_mₑ": 11, "effective_density_of_valence_states_at_300_K_per_cm3": 8.7e+20, "valence_top_at": "near k = (0.07, 1, 0.2)", "distance_to_the_next_valence_band_of_its_spin_eV": 0.0, "distance_to_the_valence_top_of_the_other_spin_eV": 1.47}, "structure": {"cell": {"a": 6.215, "b": 11.536, "c": 8.376, "beta": 90.17}, "sites": [["Cs", "4a", 0, 0.03, 0], ["Cs", "4a", 0.0024, 0.3465, 0.8154], ["Mn", "4a", 0.0015, 0.3317, 0.2929], ["O", "4a", 0.0005, 0.3928, 0.4696], ["O", "4a", 0.0006, 0.1892, 0.3053], ["O", "4a", 0.2208, 0.375, 0.2023], ["O", "4a", 0.2841, 0.1284, 0.6963]], "relaxed_in": "r²SCAN+U (U = 1.7 eV on Mn)", "starting_structure": "a calculated one from the Materials Project"}, "ground_state": {"method": "r²SCAN+U", "program": "dft", "energy_above_hull_meV_per_atom": 33, "magnetic_order": "ferromagnetic", "kind_of_order_is_decided_in_this_method": false}, "notes_on_the_results": {"notes": ["Electrons, whose edge lies at the zone-boundary point k = (0.5, 0.5, 0): 4.90 mₑ at 9° from the normal to the bc plane, 35.8 at 9° from c and 65 along b, with a harmonic mean of 12.1. Their density-of-states mass, that of one band with both spins which would hold as many carriers as all their valleys do, is 8.79 mₑ. At the edge's own wavevector, the next band of its spin lies 0.08 eV higher. Among the states within 0.1 eV of the edge, that vertical distance falls to zero. The other spin's edge lies about 0.88 eV higher.", "The gap of these bands, 0.53 eV, is well under HSE06's, 2.06, but HSE06 can overstate the gaps of such compounds, so either may be the nearer.", "The real crystal may be a metal, without these band edges.", "The remaining notes are on the crystal's structure and ground state.", "The crystal's structure is within 0.1 Å of space group Cmc2_1.", "The crystal's relaxation began in space group Cmc2_1 with 14 atoms in the primitive cell, and didn't keep that symmetry.", "The crystal lies 33 meV per atom above another structure of this formula, a measured one (COD 1536861) in space group Pnma.", "The magnetic order is undecided, since the lowest states are too close to rank with confidence.", "The gap depends on the order: in r²SCAN+U and on the same k-points, another state, with opposed spins and no net moment, has a gap that is 0.05 eV wider."], "on_the_method": {"known_error": "We have no test on magnets or on bands as narrow as its electrons' and holes', whose masses depend strongly on the functional and the U, and whose real carriers often hop as small polarons."}}, "run_times": {"this_property": ["r²SCAN+U single point with band energies, 6 runs (14 atoms, 144 k-points, spin-polarised): from 26 s (bands at 1 k-point) to 1.7 min (bands at 320 k-points) on 16 vCPUs (Intel Xeon), summing to 6.4 min.", "BoltzTraP2, band interpolation and Boltzmann transport (14 atoms, 4 bands, 367 irreducible k-points): 6 s on 4 vCPUs (AMD EPYC).", "Together these used 1.7 vCPU-hours."]}}